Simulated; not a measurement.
{"property": "capture of carriers at a defect's level", "host": "β-Ga₂O₃", "formula": "Ga2O3", "space_group": "C2/m", "defect": "W on a site of Ga", "symbol": "W_Ga", "level": "(+3/+2)", "lies_on": "site 2 of Ga's 2 kinds (6 O at a mean 2.00 Å in the crystal)", "series": ["Capture at the levels of W_Ga in β-Ga₂O₃", "Capture at the (+3/+2) level of W_Ga in β-Ga₂O₃, alone and with a neighbouring defect", "Capture at the (+3/+2) level of defects on a site of Ga in β-Ga₂O₃", "Capture at the (+3/+2) level of W on a cation's site, in several hosts"], "method": "Every value is calculated by DFT, and not measured, in our plane-wave PAW DFT code. Each is under its method's name: the screened hybrid HSE06; DD-r²SCAN, which is r²SCAN with a share of 1/ε∞ = 0.265 of unscreened exact exchange; the middle-range hybrid HISS; or plain r²SCAN, whose gap is too narrow. The cell has 170 sites, on r²SCAN's lattice, with one mean-value k-point and smooth cutoffs centred on 510 eV (HSE06 and HISS) and 540 eV (DD-r²SCAN and r²SCAN). Each charge's start came from a search of many sites, shapes and spins in r²SCAN and HSE06. HSE06 relaxed those starts. To find two states that a downhill path joins, one charge's structure is then given the other charge and relaxed. Each method relaxed both states at those spins, and followed each along the line through the minima, with closed shells kept unpolarised. Lower electronic states were searched for at both minima's structures, and not at the other points. The points take a looser SCF tolerance than the default, which moved a test's energy by under 0.2 meV. Where the carrier leaves its orbital on the defect, the difference of the two curves is extended as a straight line. Levels have Kumagai and Oba's correction (Phys. Rev. B 89, 195205), and count from that method's own band edges. The ions beyond the cell are added, as a second vibration that a point charge displaces, to the relaxation energies, Huang–Rhys factors, light, barriers and cross-sections. Cross-sections follow Alkauskas, Yan and Van de Walle (Phys. Rev. B 90, 075202), on each method's anharmonic curves. All take HSE06's electron–phonon coupling with the bands within 26 meV of the edge, uncorrected for the cell's charge, and a point charge's Sommerfeld factor at HSE06's harmonic mean mass. That analysis is by our own code. There is no spin–orbit coupling, dispersion term, vibrational entropy or narrowing of the gap by vibrations.", "lab_check": {"result": "This kind missed most of the marks that were set before it was compared with measurements. Only its levels passed. The figures are HSE06's, mostly for Si, Ge and GaN, and no gate oxide or silicon nitride was checked.", "levels": "Passed in HSE06 and DD-r²SCAN, and missed in the other two. 55 of 57 were found, and missed by 0.13 eV on average (10% of the gap), and by up to 0.67. DD-r²SCAN's missed by 0.13, HISS's by 0.18 and r²SCAN's by 0.28. Differences within a host missed by 0.14 eV, which is 90% of their mean size, though those over 0.2 eV had the right sign in 93% of pairs. The only three in oxides (Ga₂O₃ and ZnO) were all about 0.4 eV too shallow (34 to 71% of their depth). HSE06's gaps of GaN and AlN are 8% too narrow, and the other hybrids' 5 to 16% too wide. Oxides' gaps may be further off.", "relaxation_energies": "Missed. 20 were too large by 0.17 eV on average (53% of the measured mean), as an offset and not a factor, and the other hybrids' were larger still. In GaN about 0.07 eV of that comes from how the measured ones are defined. Changes within a host were good to 28%, and those over 0.1 eV had the right sign in 96% of pairs. Ten phonon energies were 37% too low, largely as they leave out the ions beyond the cell.", "light": "Missed. All 16 energies were too low, by 0.45 eV on average (17%; DD-r²SCAN's missed by 12% and HISS's by 11%) and by up to 1.3 in ZnO, though changes over 0.2 eV within a host all had the right sign. Ten widths in GaN were within 11% on average, but their order was unreliable.", "cross_sections": "Missed badly. 30 of 44 got a value. The 16 that release under three times their relaxation energy were off by a median factor of 10, and by up to 10⁵. The other 14 were off by a median factor of about 6,000, and by up to 10¹⁰ or more, nearly all too low, as were all 7 at attractive centres.", "barriers": "Missed. The cross-sections' own had a value for only 11, which missed by 0.02 eV on average, or as much as their size. Of the 16 classical barriers on the curves, 8 were under 0.1 eV, and the rest were 0.12 to 2.3 eV. So a high barrier or a small cross-section here doesn't show that the real capture is slow."}, "known_error": "A random sample, of 69 levels of 25 defects, was repeated in HSE06 in a cell about twice as large, at one k-point. In gaps over 2 eV the levels moved by 0.3% of the gap on average, the relaxation energies by 1.5% of their mean and the barriers by 5% of theirs. In narrower gaps those were 1.3%, 7% and 27%, the last mostly in a few cases. Cross-sections typically moved under twofold, but at worst by over 10⁵ (in Ge). By the later, fuller set of those repeats, about one in nine distances between the minima, and one in seven Huang–Rhys factors, moved by 10% or more. Searching 26 crossings in all coordinates changed their barriers by about 20% of their mean, and lowered 5 by over 0.1 eV. In a small cell, VASP's HSE06 repeated 172 sums of the two relaxation energies to 0.3% of their mean in the wider gaps, and to 0.5% in the narrower. In one more it ended in another electronic state, and was 55% higher. A barrier that rests on an extended curve is rough. Searching 47 defects again, with three times the random moves, found a state that was over 0.1 eV lower at 5 of their 154 stable charges (3%), all in oxides.", "definitions": "Q is the mass-weighted distance along the straight line from the higher charge's minimum (x = 0) to the lower's (x = 1). A charge's relaxation energy is its energy at the other's structure above its own minimum. Its phonon energy is from the cell's curvature along Q about that minimum, and its Huang–Rhys factor counts the phonons in its relaxation. A barrier on the curves is the least classical energy at which the two states meet, with the carrier at its band's edge. Tunnelling or a crossing off the line can make a real activation energy far lower, and a repulsive centre's field adds to it. Marcus's is (released − λ)²/4λ, for the mean relaxation energy λ, where the two are within twofold. A capture is inverted if it releases more than the final charge's relaxation energy. Light's energies are vertical ones, between the level and that band's edge. They're given where they lie in the gap and both charges keep the carrier on the defect, and don't show that it glows. A width is at half height, for a Gaussian. It takes one vibration along the line for all those in the cell, and so is narrower than they would give wherever soft and stiff ones both take part. A cross-section is for direct capture by many phonons alone, into one final structure, and is the coefficient over √(3kT/m), with the density-of-states mass. It leaves out capture through excited or hydrogen-like states, other vibrations, Auger capture and light, so a real one can be far larger. The carrier is taken to be in its band, though many oxides trap holes by themselves. A host's atom between the sites, with an empty site beside it, has sometimes just swung aside by about 1 Å, with its bonds whole. A small v is a vacancy.", "notes_with_values_in_HSE06_unless_they_name_another_method": ["In this host HSE06 traps a hole with no defect, about 0.24 eV from its band's edge. So a defect binds one only by as much as its level is deeper than that."], "band_gap_eV": {"HSE06": 4.21, "DD-r²SCAN": 5.54, "HISS": 5.39, "r²SCAN": 3.02}, "level_above_valence_band_eV": {"HSE06": 1.96, "DD-r²SCAN": 2.48, "HISS": 2.38, "r²SCAN": 1.26}, "distance_between_the_minima_u½Å": {"HSE06": 2.18, "DD-r²SCAN": 2.29, "HISS": 2.37, "r²SCAN": 2.0}, "longest_move_of_an_atom_Å": {"HSE06": 0.12, "DD-r²SCAN": 0.13, "HISS": 0.14, "r²SCAN": 0.13}, "part_of_each_relaxation_energy_from_ions_beyond_the_cell_eV": 0.3, "states": [{"charge": 3, "net_spin_μB": 0, "structure_in_HSE06": "One W lies on a 6-fold site of Ga, with 6 O at 1.83 to 2.02 Å.", "relaxation_energy_eV": {"HSE06": 1.1, "DD-r²SCAN": 1.18, "HISS": 1.22, "r²SCAN": 1.01}, "phonon_energy_meV": {"HSE06": 38, "DD-r²SCAN": 38, "HISS": 38, "r²SCAN": 39}, "Huang_Rhys_factor": {"HSE06": 25.0, "DD-r²SCAN": 27.0, "HISS": 28.0, "r²SCAN": 22.0}}, {"charge": 2, "net_spin_μB": 1, "structure_in_HSE06": "One W lies on a 6-fold site of Ga, with 6 O at 1.91 to 2.07 Å.", "relaxation_energy_eV": {"HSE06": 1.13, "DD-r²SCAN": 1.22, "HISS": 1.26, "r²SCAN": 1.03}, "phonon_energy_meV": {"HSE06": 39, "DD-r²SCAN": 39, "HISS": 39, "r²SCAN": 40}, "Huang_Rhys_factor": {"HSE06": 25.0, "DD-r²SCAN": 27.0, "HISS": 29.0, "r²SCAN": 22.0}}], "electron_capture": {"reaction": "W_Ga(+3) + e⁻ → W_Ga(+2)", "centre": "attractive", "energy_released_eV": {"HSE06": 2.25, "DD-r²SCAN": 3.06, "HISS": 3.01, "r²SCAN": 1.76}, "barrier_rests_on_an_extended_curve_in": "HSE06, DD-r²SCAN, HISS and r²SCAN", "Marcus's_barrier_eV": {"HSE06": 0.29, "DD-r²SCAN": 0.72, "HISS": 0.63, "r²SCAN": 0.14}, "emitted_light_eV": {"HSE06": 1.12, "DD-r²SCAN": 1.84, "HISS": 1.75, "r²SCAN": 0.73}, "its_width_at_0_K_eV": {"HSE06": 0.55, "DD-r²SCAN": 0.57, "HISS": 0.57, "r²SCAN": 0.53}, "absorbed_light_that_frees_the_carrier_eV": {"HSE06": 3.36, "DD-r²SCAN": 4.24, "HISS": 4.23, "r²SCAN": 2.77}, "doubts_on_the_cross_section": "With the coupling at W_Ga(+3) instead, HSE06 gives 3.9e-18 cm². An attractive centre often captures much faster through its hydrogen-like states.", "direct_multiphonon_cross_section_at_300_K_cm²": {"HSE06": 4.8e-17, "DD-r²SCAN": 4.1e-21, "HISS": 2.5e-20, "r²SCAN": 1.5e-15}, "its_range_among_the_hybrids_in_decades": 4.1, "in_HSE06": {"coupling_eV_per_u½Å": 0.018, "coupling_taken_at": "W_Ga(+2)", "Sommerfeld_factor_at_300_K": 23.0, "coefficient_at_300_K_cm³_per_s": 1.1e-09, "cross_section_cm²": {"150 K": 2.6e-17, "450 K": 1.1e-16}, "its_activation_energy_near_300_K_eV": 0.05}}, "hole_capture": {"reaction": "W_Ga(+2) + h⁺ → W_Ga(+3)", "centre": "repulsive", "energy_released_eV": {"HSE06": 1.96, "DD-r²SCAN": 2.48, "HISS": 2.38, "r²SCAN": 1.26}, "barrier_on_the_curves_eV": {"r²SCAN": 0.02}, "Marcus's_barrier_eV": {"HSE06": 0.16, "DD-r²SCAN": 0.34, "HISS": 0.26, "r²SCAN": 0.01}, "emitted_light_eV": {"HSE06": 0.85, "DD-r²SCAN": 1.3, "HISS": 1.16, "r²SCAN": 0.25}, "its_width_at_0_K_eV": {"HSE06": 0.54, "DD-r²SCAN": 0.55, "HISS": 0.56}, "absorbed_light_that_frees_the_carrier_eV": {"HSE06": 3.09, "DD-r²SCAN": 3.7, "HISS": 3.64, "r²SCAN": 2.29}, "doubts_on_the_cross_section": "The coupling along the line is very weak, as it is where symmetry forbids it, so other vibrations, or a band just past the edge, may carry the capture. A point charge overstates the repulsion of so heavy or weakly screened a carrier.", "direct_multiphonon_cross_section_at_300_K_cm²": {"HSE06": "under 1e-24", "DD-r²SCAN": "under 1e-24", "HISS": "under 1e-24", "r²SCAN": "under 1e-24"}, "in_HSE06": {"coupling_eV_per_u½Å": 0.0019, "coupling_taken_at": "W_Ga(+3)", "Sommerfeld_factor_at_300_K": 2.8e-09}}, "agreement_between_methods": {"the_level_lies": {"in the gap's lower half": "HSE06, DD-r²SCAN, HISS and r²SCAN"}, "the_lower_barrier_on_the_curves_is": {"the hole's": "HSE06, DD-r²SCAN, HISS and r²SCAN"}, "the_electron's_capture_is": {"inverted": "HSE06, DD-r²SCAN, HISS and r²SCAN"}, "the_hole's_capture_is": {"inverted": "HSE06, DD-r²SCAN, HISS and r²SCAN"}, "range_of_λ_among_the_hybrids_as_percent_of_its_mean": 10}, "atoms_in_HSE06": {"orbital_that_takes_the_carrier": "By Löwdin's projections at x = 0.5 and one k-point, which can make like atoms differ, it has 68% on W1 (mostly d), 5% on O2 (mostly p) and 5% on O1 (mostly p), and 0% on the half of the atoms that is furthest from the defect.", "bonds_and_near_distances_that_change_most_Å_from_+3_to_+2": ["O1–Ga2 2.228 → 2.042", "Ga1–O2 2.228 → 2.044", "Ga2–O5 2.248 → 2.121", "O7–Ga3 2.251 → 2.150", "O1–W1 1.831 → 1.930", "Ga1–O6 2.214 → 2.117"], "columns": "atom | place at x = 0, in Å from the defect's middle | move to x = 1, in Å | moments at x = 0 and 1, in μB | Bader charges likewise", "nearest_atoms": ["W1 | 0.00 0.00 0.00 | -0.02 0.00 0.04 | 0.00 0.77 | 3.27 2.92", "O1 | 0.25 -1.39 -1.16 | 0.00 -0.12 0.03 | 0.00 0.04 | -1.18 -1.26", "O2 | 0.24 1.40 -1.16 | 0.00 0.12 0.03 | 0.00 0.04 | -1.19 -1.26", "O3 | 1.83 0.01 0.58 | -0.01 0.00 0.02 | 0.00 0.00 | -1.28 -1.30", "O4 | -1.90 0.00 -0.26 | -0.01 0.00 0.01 | 0.00 -0.01 | -1.26 -1.27", "O5 | -0.22 -1.39 1.43 | 0.01 -0.12 0.00 | 0.00 0.03 | -1.31 -1.33", "O6 | -0.23 1.42 1.43 | 0.01 0.10 0.00 | 0.00 0.03 | -1.32 -1.33", "Ga1 | -0.06 3.20 0.12 | 0.01 -0.06 -0.05 | 0.00 0.02 | 2.04 2.05", "Ga2 | -0.04 -3.20 0.11 | 0.00 0.06 -0.03 | 0.00 0.02 | 2.04 2.05", "O7 | 1.79 -2.94 0.70 | 0.05 -0.06 0.03 | 0.00 0.00 | -1.33 -1.34", "Ga3 | 1.69 -4.62 2.19 | 0.01 0.02 -0.04 | 0.00 0.00 | 2.05 2.05"]}, "curves_in_HSE06": {"columns": "x | Q in u½Å | the cell's energy in eV above its own minimum, of W_Ga(+3) | of W_Ga(+2). Brackets mark a point that the curve leaves out, as one charge's electrons are changing their state there or before it, and a dash one that wasn't obtained.", "points": ["-1.69 | -3.69 | 2.617 | –", "-1.26 | -2.75 | 1.413 | –", "-0.84 | -1.83 | 0.609 | (2.623)", "-0.41 | -0.90 | 0.145 | 1.646", "0.00 | 0.00 | 0.000 | 0.834", "0.25 | 0.55 | 0.052 | 0.474", "0.50 | 1.09 | 0.204 | 0.213", "0.75 | 1.64 | 0.456 | 0.054", "1.00 | 2.18 | 0.807 | 0.000", "1.40 | 3.06 | 1.588 | 0.147", "1.81 | 3.96 | 2.658 | 0.613", "2.21 | 4.83 | 3.998 | 1.419", "2.61 | 5.70 | (5.629) | 2.627"]}, "host_crystal": {"primitive_cell_Å": ["0.0000 3.0398 0.0000", "-1.3888 0.0000 5.6410", "6.1283 -1.5199 0.0022"], "supercell_matrix": [[-2, -2, -1], [-4, 1, 0], [1, -1, -2]], "nearest_image_Å": 12.6, "means_over_directions_in_r²SCAN": {"optical_permittivity": 3.78, "static_permittivity": 11.0, "mean_longitudinal_optical_phonon_meV": 80}, "masses_of_one_band_and_valley_in_HSE06": {"electron": {"density_of_states": 0.27, "harmonic_mean": 0.27}, "hole": {"density_of_states": 3.7, "harmonic_mean": 3.6}}}, "run_times": ["HSE06 relaxation and search for lower electronic states in our DFT code, 3 runs (170 atoms): 22 to 34 s each on one H100.", "HSE06 in our DFT code: both charges' relaxations, the points of both curves, and the searches for lower electronic states (170 atoms): 269 s on one H100.", "HSE06 relaxation of the perfect supercell, and band edges in the primitive cell, in our DFT code (170 atoms): 19 s on one H200.", "HSE06 electron–phonon couplings with the band edges in our DFT code (170 atoms): 169 s on one H100.", "DD-r²SCAN in our DFT code: both charges' relaxations, the points of both curves, and the searches for lower electronic states (170 atoms): 300 s on one H100.", "DD-r²SCAN relaxation of the perfect supercell, and band edges in the primitive cell, in our DFT code (170 atoms): 17 s on one H200.", "HISS in our DFT code: both charges' relaxations, the points of both curves, and the searches for lower electronic states (170 atoms): 277 s on one H100.", "HISS relaxation of the perfect supercell, and band edges in the primitive cell, in our DFT code (170 atoms): 51 s on one H200.", "r²SCAN in our DFT code: both charges' relaxations, the points of both curves, and the searches for lower electronic states (170 atoms): 1,472 s on 32 vCPUs (AMD EPYC 9755).", "r²SCAN relaxation of the perfect supercell, and band edges in the primitive cell, in our DFT code (170 atoms): 20 s on 32 vCPUs (AMD EPYC)."]}